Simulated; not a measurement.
{"formula": "Ca3SnO", "space_group": "Pm-3m", "property": "point defect", "of": {"defect": "interstitial Ca"}, "method": {"name": "r²SCAN supercell at one k-point, searched from several starting structures in PBEsol, corrected for its size, and set against HSE06's band edges", "program": "VASP 6.6.1, with our DFT code for the band edges and the permittivity, and pydefect 0.10.1 for the correction", "known_error": "This sort of defect wasn't checked systematically, but donors' levels deeper than 0.1 eV were 0.4 eV from measured ones on average, and anion vacancies' 0.6 eV; formation energies were 0.5 eV off for Schottky and Frenkel pairs, nearly all in halides, and a like calculation of neutral oxygen vacancies was 0.8 eV off."}, "notes": ["Charges from +2 to 0 were calculated, in a supercell of 50 atoms whose images lie 10.8 Å apart. There, at one mean-value k-point, away from Γ, VASP relaxed eight defect structures with PBEsol, and then, with r²SCAN, the best at each charge that the defect held. A relaxation stops, often at its first step in the second functional, once it is predicted to gain under 4 meV more in the first or 8 meV in the second, and that gain is counted. One that runs out of steps may have up to 50 meV left. The size correction (after Kumagai and Oba) uses a static permittivity of 26, from our DFT code's perturbation theory with r²SCAN. That functional gives this crystal a direct gap of only 0.14 eV, so the permittivity is a rough one, from a coarse k-mesh that avoids the points of high symmetry.", "O₂ is taken as no richer than at 1000 K and 1 bar, and all else is at 0 K.", "Only its likeliest places were calculated, so a lower one may have been missed. Only the nearest neighbours are listed, so longer bonds may be left out.", "The values leave out spin–orbit coupling.", "The remaining notes are on the crystal's structure and ground state.", "With spin–orbit coupling a gap in r²SCAN is usually too narrow, so it needn't be nearer the real one than the gap without."], "caution": "Some of these results are doubtful; see the notes after them.", "values": {"host_band_gap_eV": 0.37, "stable_charges": [2, 1], "further_charges_may_be_stable": true, "transition_levels": [{"charges": "+2/+1", "above_valence_band_eV": null, "below_conduction_band_eV": null}], "formation_energy_with_fermi_level_at_valence_band_top_eV": {"+2": 4.89, "+1": null}, "formation_energy_with_fermi_level_in_mid_gap_eV": 5.26, "growth_for_these_energies": {"favours_the_defect": "most", "chemical_potentials_from_elements_at_0_K_eV": {"Ca": 0.0}, "in_equilibrium_with": ["elemental Ca"]}, "opposite_growth": {"chemical_potentials_from_elements_at_0_K_eV": {"Ca": -1.1}, "in_equilibrium_with": ["solid CaO from the Materials Project", "solid CaSn from the Materials Project"], "adds_to_formation_energy_eV": 1.1}, "unpaired_electrons": {"+2": 0, "+1": 1}}, "structure": {"cell": {"a": 4.817}, "sites": [["Ca", "3c", 0, 0.5, 0.5], ["Sn", "1a", 0, 0, 0], ["O", "1b", 0.5, 0.5, 0.5]], "relaxed_in": "r²SCAN", "starting_structure": "a measured one from the Crystallography Open Database"}, "ground_state": {"method": "r²SCAN", "program": "our DFT code", "energy_above_hull_meV_per_atom": 0, "magnetic_order": "none"}, "notes_on_the_results": {"notes": ["Aligned by the mean electrostatic potential, HSE06's valence-band top lies 0.14 eV below r²SCAN's, and its conduction-band bottom 0.09 eV above r²SCAN's, whose gap is 0.14 eV with the supercell's settings. Unless it is said below, a deep level stays put while those edges move, so its depth changes by that edge's shift.", "It isn't known whether the defect can turn negative.", "At a charge of +2, it has 2 O at 2.41 Å, 1 Ca at 2.51 Å and 2 Sn at 2.86 to 2.92 Å, and one Ca atom has moved 1.3 Å away from it. At a charge of +1 the defect has the localised electron. 23% of its orbital is on one Ca, with 23% on another Ca nearby. The first Ca's 2 bonds to O, of 2.41 Å, lengthen by between 0.05 and 0.09 Å, and its 2 bonds to Sn, of 2.86 to 2.92 Å, change by between −0.07 and +0.09 Å.", "These further numbers aren't settled. By r²SCAN's own states, at +2, +1 and 0, without the trapped one, (+1/0) lies 0.64 eV inside the conduction band. A carrier in a wide orbital is counted from its band edge there, and moves with it from r²SCAN to HSE06. The energy of so spread an electron depends on the cell. At its one k-point, the perfect crystal's lowest empty level lies 0.57 eV above the conduction-band bottom. The distortion that traps the electron costs 0.20 eV, so that its light would peak at 0.13 eV.", "At a charge of +1 the electron is loosely trapped. In our tests such ones came out up to 1.1 eV deeper than in HSE06, so that charge's energy and levels aren't settled. Whether a charge more negative than +1 is stable isn't known, since that turns on an energy that this method can't give.", "These numbers aren't settled, and are only for information. With the Fermi level at the valence-band top, the formation energy came out at 5.22 eV at a charge of +1 and 5.58 eV or less at 0. A bound isn't a run's energy, but that of the next charge with a weakly bound carrier added. A localised carrier's energy is from an orbital of the distorted cell without it, and moves with its band edge from r²SCAN to HSE06. Counted from the valence-band top, the runs put the level (+2/+1) at 0.32 eV.", "The remaining notes are on the crystal's structure and ground state.", "In r²SCAN, a gap as narrow as this crystal's is often half the real one, or less."]}, "run_times": {"this_property": ["Our DFT code, HSE06 single point (5 atoms, 128 k-points): 9 s on 16 vCPUs (AMD EPYC).", "Our DFT code, HSE06 single point with band energies, 4 runs (5 atoms, 128 k-points, bands at 2 k-points): 16 to 19 s each on 16 vCPUs (AMD EPYC), summing to 69 s.", "Our DFT code, r²SCAN single point with band energies (5 atoms, 256 k-points, bands at 4 k-points): 5 s on 4 vCPUs (AMD EPYC).", "Our DFT code, r²SCAN DFPT permittivity and Born charges with their ground state (5 atoms, 5×5×5 k-mesh): 31 s on 4 vCPUs (AMD EPYC).", "Our DFT code, r²SCAN DFPT Γ-point phonons with their ground state (5 atoms, 5×5×5 k-mesh): 1.7 min on 4 vCPUs (AMD EPYC).", "pydefect, finite-size charge corrections, 10 runs: 2 to 3 s each on 4 vCPUs (AMD EPYC), summing to 21 s.", "Its runs, timed or not, include those on the perfect crystal, and any on an element, but not those behind its hull of competing phases."]}}